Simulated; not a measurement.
{"formula": "MgCdSi2P4", "space_group": "I-4", "property": "self-trapping of a carrier as a small polaron", "of": {"carrier": "hole"}, "method": {"name": "r²SCAN supercell at one k-point, searched from several distortions in PBEsol, with the carrier's self-interaction avoided by taking its energy from an orbital of the distorted, neutral cell and its forces from a run with a twentieth of it, and corrected for the cell's size", "program": "VASP 6.6.1, with our DFT code for the permittivities, and pydefect 0.10.1 for the correction", "known_error": "In 34 cases in oxides and halides, of which only three were free holes, it agreed with measurement on whether a carrier traps itself."}, "notes": ["A starting distortion around a single atom was calculated for P, and for no other element.", "Only a few of the crystal's bonds and sites were distorted, so a trap elsewhere isn't ruled out.", "The remaining notes are on the crystal's structure and ground state.", "The gap in r²SCAN is typically 20 to 30% too narrow, by our tests."], "structure": {"cell": {"a": 5.702, "c": 10.355}, "sites": [["Mg", "2a", 0, 0, 0], ["Cd", "2c", 0, 0.5, 0.25], ["Si", "2b", 0, 0, 0.5], ["Si", "2d", 0, 0.5, 0.75], ["P", "8g", 0.2056, 0.253, 0.6231]], "relaxed_in": "r²SCAN", "starting_structure": "a calculated one from the Open Quantum Materials Database"}, "values": {"trapping_energy_eV": 0.0}, "ground_state": {"method": "r²SCAN", "program": "our DFT code", "energy_above_hull_meV_per_atom": 0, "magnetic_order": "none"}, "notes_on_the_results": {"notes": ["The supercell has 48 atoms, and its images lie 10.4 Å apart. In that cell, at one mean-value k-point, away from Γ, VASP relaxed one starting distortion with PBEsol, in which it never bound the hole, and then that one with r²SCAN. In r²SCAN, at that k-point, the undistorted cell's highest filled orbital is 82% on P and 14% on Cd, counting only what lies within spheres about the atoms.", "No self-trapped hole was found. Held on a pair of P that were 3.65 Å apart, it costs 0.19 eV more than a free hole at the valence-band top, and is on the verge of spreading out. So the trapping energy is given as 0. A large polaron, wider than the cell, isn't ruled out."]}, "run_times": {"this_property": ["Our DFT code, r²SCAN single point (8 atoms, 4×4×4 k-mesh): 4 s on 4 vCPUs (AMD EPYC 9R05).", "Our DFT code, r²SCAN DFPT Γ-point phonons, permittivity and Born charges with their ground state (8 atoms, 5×5×5 k-mesh, further k-points of its own for the field's response): 2.2 min on 4 vCPUs (Intel Xeon Platinum 8488C).", "pydefect, finite-size charge corrections, 2 runs: 2 to 3 s each on 4 vCPUs."]}}